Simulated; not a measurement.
{"formula": "EuC2O2N2", "space_group": "R3c", "property": "a calculation that gave no result", "of": {"calculation": "magnetocrystalline anisotropy", "settings": {"functional": "r2SCAN", "self-consistent": true}}, "method": {"name": "magnetocrystalline anisotropy, for the crystal as relaxed in r²SCAN", "program": "dft"}, "notes": ["The remaining notes are on the crystal's structure and ground state.", "r²SCAN can make the volume of a compound of divalent Eu 5% too small.", "r²SCAN puts europium's filled 4f states too high, so the real gap may be much wider than r²SCAN's.", "r²SCAN can choose the wrong magnetic order, or give one to a crystal that really has none."], "structure": {"cell": {"a": 11.844, "c": 12.371}, "sites": [["Eu", "18b", 0.0036, 0.3584, 0], ["C", "18b", 0.1208, 0.0216, 0.1383], ["C", "18b", 0.1267, 0.0406, 0.8774], ["O", "18b", 0.1395, 0.4262, 0.8114], ["O", "18b", 0.1664, 0.4161, 0.5379], ["N", "18b", 0.0228, 0.1253, 0.637], ["N", "18b", 0.0424, 0.131, 0.379]], "relaxed_in": "r²SCAN", "starting_structure": "a measured one from the Crystallography Open Database"}, "ground_state": {"method": "r²SCAN", "program": "dft", "energy_above_hull_meV_per_atom": 1, "magnetic_order": "ferromagnetic"}, "notes_on_the_results": {"notes": ["The anisotropy is not settled, since the spins' response to spin–orbit coupling comes out unstable. An unstable response may be the method's fault, or the calculated collinear order may be no minimum."]}, "run_times": {"this_calculation": ["r²SCAN single point with force-theorem magnetic anisotropy, stopped by an error, 3 runs (42 atoms, 54 k-points, spin-polarised): 2.9 to 5.0 min each on 16 vCPUs (AMD EPYC), summing to 11 min."]}}